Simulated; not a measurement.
{"formula": "KAgCoBr4", "space_group": "I-4", "property": "orbital make-up of the electronic states", "method": {"name": "r²SCAN+U+rVV10 (U = 2.3 eV on Co), with Löwdin's projections of the states", "program": "our DFT code", "known_error": "In our tests on eleven compounds of Cr to Ni, VASP's U, which acts on other orbitals than our DFT code's, gave the d states 1 to 9 points more of the valence edge, in one made the lowest empty state another band's, and moved the d states' centre up by up to 0.4 eV and the anion's p down by up to 0.6 in the five where those were compared, while another choice of orbitals often changes a share by 10 to 60% of itself."}, "notes": ["Our DFT code projects the states on free atoms' orbitals, made orthogonal by Löwdin's method, and our own script averages over energy, so counts and shares are approximate.", "A shell's centre is the mean energy of the middle 80% of its filled states, over all its element's atoms, and its marks are the means around their 10% and 90% points. Its count includes its share of the bonds, so a formally empty shell has one too.", "Energies are from the valence-band top, and states are counted down to −12 eV, or −17 for K 3p and Br 4p. A shell may have gaps between its marks, so its centre is a mean and needn't be a level. Weight in a distant band can pull a mark far out, and the centre too.", "The U lowers the filled states of the shell that it acts on and raises the empty ones, so these figures depend on its size.", "The shares of the highest filled and the lowest empty state are means over any states that are degenerate with them. Those within 0.3 eV can differ, since a flatter band nearby can outweigh that state.", "The rest of the states lies in shells that aren't named, such as most elements' outer s, or in no orbital, as between the atoms. Most metals' empty p shells aren't projected on, so their neighbours' counts and shares take in part of that weight.", "These states are calculated without spin–orbit coupling, which would split Br 4p.", "The remaining notes are on the crystal's structure and ground state.", "In our tests on five chlorides and bromides, the gap in r²SCAN with a U was up to 1.5 eV too narrow.", "r²SCAN+U+rVV10 can choose the wrong magnetic order, or give one to a crystal that really has none."], "caution": "The crystal's structure or ground state is in some doubt; see the notes after the results.", "values": {"filled_shells": {"K 3p": {"electrons_per_atom": 6.0, "centre_eV": -12.53, "lower_mark_eV": -12.6, "upper_mark_eV": -12.5}, "Ag 4d": {"electrons_per_atom": 9.9, "centre_eV": -1.88, "lower_mark_eV": -3.2, "upper_mark_eV": -0.4}, "Co 3d": {"electrons_per_atom": 7.3, "centre_eV": -3.88, "lower_mark_eV": -5.3, "upper_mark_eV": -1.5}, "Br 4p": {"electrons_per_atom": 5.6, "centre_eV": -2.13, "lower_mark_eV": -3.8, "upper_mark_eV": -0.5}}, "shares_within_0.3_eV_of_the_valence_band_top_percent": {"Br 4p": 60, "Ag 4d": 36, "Co 3d": 3, "the rest": 2}, "shares_within_0.3_eV_of_the_conduction_band_bottom_percent": {"Co 3d": 91, "Br 4p": 6, "the rest": 3}, "shares_of_the_highest_filled_state_percent": {"Br 4p": 58, "Ag 4d": 40, "Co 3d": 1, "the rest": 2}, "shares_of_the_lowest_empty_state_percent": {"Co 3d": 91, "Br 4p": 5, "the rest": 3}, "other_spins_edge_below_the_valence_band_top_eV": 0.03, "other_spins_edge_above_the_conduction_band_bottom_eV": 0.8, "top_and_bottom_have_opposite_spins": false}, "structure": {"cell": {"a": 7.307, "c": 8.279}, "sites": [["K", "2a", 0, 0, 0], ["Ag", "2b", 0, 0, 0.5], ["Co", "2c", 0, 0.5, 0.25], ["Br", "8g", 0.1962, 0.2441, 0.3323]], "relaxed_in": "r²SCAN+U+rVV10 (U = 2.3 eV on Co)", "starting_structure": "a calculated one from the Alexandria database"}, "ground_state": {"method": "r²SCAN+U+rVV10", "program": "our DFT code", "energy_above_hull_meV_per_atom": 72, "magnetic_order": "ferromagnetic", "kind_of_order_is_decided_in_this_method": false}, "notes_on_the_results": {"notes": ["The highest energy at which K 3p holds most of the states is −12.48 eV, and the next band begins 7.05 eV above that.", "The remaining notes are on the crystal's structure and ground state.", "The crystal's relaxation moved far from the starting structure.", "The magnetic order is undecided, since the lowest states are too close to rank with confidence.", "The electrons with a U may settle in several states, and this is the lowest that a search found in this cell."]}, "run_times": {"this_property": ["Our DFT code, r²SCAN+U+rVV10 single point with density of states (7 atoms, 5×5×5 k-mesh, 11×11×11 k-mesh for the density of states, spin-polarised): 27 s on 16 vCPUs (AMD EPYC)."]}}